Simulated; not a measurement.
{"material": "In₀.₁₈₇₅Ga₀.₈₁₂₅N/Al₀.₈₁₂₅Ga₀.₁₈₇₅N on GaN(0001)", "family": "junctions of wurtzite nitrides and oxides", "design": {"substrate": "GaN", "face": "0001", "first": "In0.1875Ga0.8125N", "second": "Al0.8125Ga0.1875N"}, "junction": "In₀.₁₈₇₅Ga₀.₈₁₂₅N/Al₀.₈₁₂₅Ga₀.₁₈₇₅N on GaN(0001)", "substrate": "GaN", "face": "0001", "method": "VASP 6.6.1, with our DFT code for larger cells. Each layer is strained to the substrate's lattice and relaxed in r²SCAN+rVV10. Its band edges are HSE06's, plus the shift that spin–orbit coupling gives the valence edge in r²SCAN. In the first layer, the runs without and with the coupling were repeated with a tighter solver, and the shift is from those. A superlattice of the two, relaxed in r²SCAN, lines them up. An alloy's conduction edge is the centre of its lowest unfolded valley. For the first layer, our DFT code then relaxed the small cell and several random ones of 256 atoms in r²SCAN+rVV10, under the same strain, and calculated their levels in HSE06. The random cells' mean edges take the place of the small cell's. They are lined up with that cell by the mean potential at their atoms. The two programs' energies are matched at the small cell's highest filled and lowest empty levels, and our DFT code's unfolded weights are scaled to match VASP's in the small cell. The superlattice, the spin–orbit shift and the structures that are shown are the small cell's.", "check_against_measurements": {"summary": "Against ten measured wurtzite junctions, all with GaN or ZnO as one side, changes in the barrier for holes were worse than predicting none. That comes from ScAlN on GaN, which missed a second-hand value (Jin et al., 2020, as quoted by Lonergan et al., 2026) by 0.79 eV. Our DFT code gives the same barrier within 0.01, and the cause is unchecked. Scandium was left out of these rules after that was seen. The other nine missed by 0.07 on average, where their measured barriers average only 0.11 and none is over 0.25, so they miss the bar too. Of four barriers for electrons, two came out at about half the measured value, and one at over twice it. Larger barriers are unchecked, and the gaps weren't scored.", "properties": {"barrier for electrons": {"bar": "missed, with only four measured junctions against the six needed, which were 0.18 eV off on barriers that average 0.33", "least_change_taken_as_resolved": "0.35 eV"}, "barrier for holes": {"bar": "missed, with an error in a change of 0.25 eV, or 0.09 without one junction with scandium, where predicting no change has 0.17 and the bar is half of that", "least_change_taken_as_resolved": "0.35 eV"}}, "failed": {"barrier for holes, counting one junction with scandium, which was then left out of the family": "an error in a change of 0.25 eV, against a bar of 0.09 and 0.17 for predicting no change"}}, "limits": "The atoms are at rest and the interfaces abrupt. Each layer is taken as coherent and uniform, whether or not it could be grown so. This method's gaps are mostly too small, by up to about 0.3 eV in cubic III–V compounds, 0.5 in cubic II–VI ones and 0.9 in ZnO, so it can close a narrow gap that is really open. On this polar face the layers' polarisation gives them fields. The barriers are the steps at the interfaces, without those. In the first layer, the small cell lines indium up in a chain, which tends to lift and split its top valence levels. That is why the edges are from larger cells. The splitting and the structures that are shown, the superlattice's too, have the chain, and aren't the random alloy's. The random cells' standard errors are only from the scatter between them, and their edges aren't known to have converged with their size. The alloy of the second layer has only its small cell. An alloy's small cell can split its top valence bands without any strain, which lifts its valence edge. The small cell also mixes the valleys, so the conduction edge can lie 0.3 eV or more above the cell's lowest level, and is then uncertain by about 0.1. The line-up is the mean over two cuts of the alloy's cell, of which the first is shown. The check against measurements was made without the larger cells or the tighter solver, so it doesn't test those steps.", "definition": "A barrier is the step in energy that a carrier meets in passing from the first layer into the second, as the mean of the superlattice's two interfaces. For electrons it is the second layer's conduction edge less the first's, and for holes the first layer's valence edge less the second's.", "barriers_eV": {"HSE06": {"electrons": 1.537, "holes": 0.617}, "HSE06 with spin–orbit coupling": {"electrons": 1.537, "holes": 0.615}}, "alignment_as_calculated": "of type I, with both carriers in the first layer", "fields_along_0001_in_the_superlattices_layers_MV_per_cm": [-5.8, 7.4], "first_layer": {"material": "In0.1875Ga0.8125N", "cell": "one special quasirandom structure of 32 atoms, and 6 random cells of 256 for its edges", "unstrained_a_by_Vegards_law_A": 3.25, "mean_strain_in_plane_percent": -2.09, "strain_along_growth_axis_percent": 1.33, "mean_tensile_stress_in_plane_GPa": -8.6, "mean_bond_lengths_A": {"Ga–N": 1.942, "In–N": 2.092}, "band_gap_eV": {"HSE06": 2.515, "HSE06 with spin–orbit coupling": 2.517}, "standard_errors_of_the_random_cells_mean_eV": {"valence_edge": 0.007, "conduction_edge": 0.005, "gap": 0.012}, "small_cells_HSE06_valleys_above_its_own_conduction_edge_eV": {"Γ": [0.0], "U": [2.42, 2.39, 2.42], "K": [3.28], "M": [3.66, 3.71, 3.66]}, "small_cells_r2SCAN_splitting_of_top_two_valence_bands_by_strain_and_its_low_symmetry_eV": 0.085, "small_cells_own_highest_level_above_the_valence_edge_eV": 0.098, "structure_before_relaxing": {"cell_A": [[6.364, 0.0, 0.0], [-3.182, 5.511, 0.0], [0.0, 0.0, 10.697]], "symbols": ["In", "N", "Ga", "N", "Ga", "N", "Ga", "N", "Ga", "N", "Ga", "N", "Ga", "N", "Ga", "N", "In", "N", "Ga", "N", "Ga", "N", "Ga", "N", "Ga", "N", "In", "N", "Ga", "N", "Ga", "N"], "positions_A": [[0.0, 1.837, 1.337], [0.0, 1.837, 3.343], [1.591, 0.919, 4.011], [1.591, 0.919, 0.669], [0.0, 1.837, 6.686], [0.0, 1.837, 8.691], [1.591, 0.919, 9.36], [1.591, 0.919, 6.017], [-1.591, 4.593, 1.337], [-1.591, 4.593, 3.343], [0.0, 3.674, 4.011], [0.0, 3.674, 0.669], [-1.591, 4.593, 6.686], [-1.591, 4.593, 8.691], [0.0, 3.674, 9.36], [0.0, 3.674, 6.017], [3.182, 1.837, 1.337], [3.182, 1.837, 3.343], [4.773, 0.919, 4.011], [4.773, 0.919, 0.669], [3.182, 1.837, 6.686], [3.182, 1.837, 8.691], [4.773, 0.919, 9.36], [4.773, 0.919, 6.017], [1.591, 4.593, 1.337], [1.591, 4.593, 3.343], [3.182, 3.674, 4.011], [3.182, 3.674, 0.669], [1.591, 4.593, 6.686], [1.591, 4.593, 8.691], [3.182, 3.674, 9.36], [3.182, 3.674, 6.017]]}, "structure_after_relaxing": {"cell_A": [[6.364, 0.0, 0.0], [-3.182, 5.511, 0.0], [0.0, 0.0, 10.703]], "symbols": ["In", "N", "Ga", "N", "Ga", "N", "Ga", "N", "Ga", "N", "Ga", "N", "Ga", "N", "Ga", "N", "In", "N", "Ga", "N", "Ga", "N", "Ga", "N", "Ga", "N", "In", "N", "Ga", "N", "Ga", "N"], "positions_A": [[0.0, 1.831, 1.398], [0.0, 1.836, 3.53], [1.601, 0.894, 4.103], [1.576, 0.82, 0.508], [0.0, 1.843, 6.684], [0.0, 1.848, 8.648], [1.583, 0.909, 9.303], [1.594, 0.901, 6.061], [-1.578, 4.608, 1.277], [-1.497, 4.659, 3.253], [-0.0, 3.713, 4.037], [0.0, 3.76, 0.583], [-1.575, 4.587, 6.746], [-1.583, 4.582, 8.679], [-0.0, 3.677, 9.344], [-0.0, 3.688, 6.012], [3.182, 1.819, 1.348], [3.182, 1.734, 3.46], [4.763, 0.894, 4.103], [4.788, 0.82, 0.508], [3.182, 1.821, 6.741], [3.182, 1.839, 8.692], [4.781, 0.909, 9.303], [4.77, 0.901, 6.061], [1.578, 4.608, 1.277], [1.497, 4.659, 3.253], [3.182, 3.716, 4.077], [3.182, 3.776, 0.601], [1.575, 4.587, 6.746], [1.583, 4.582, 8.679], [3.182, 3.687, 9.339], [3.182, 3.674, 6.189]]}}, "second_layer": {"material": "Al0.8125Ga0.1875N", "cell": "one special quasirandom structure of 32 atoms", "unstrained_a_by_Vegards_law_A": 3.117, "mean_strain_in_plane_percent": 2.09, "strain_along_growth_axis_percent": -1.05, "mean_tensile_stress_in_plane_GPa": 9.5, "mean_bond_lengths_A": {"Al–N": 1.911, "Ga–N": 1.961}, "band_gap_eV": {"HSE06": 4.669, "HSE06 with spin–orbit coupling": 4.669}, "HSE06_valleys_above_conduction_edge_eV": {"Γ": [0.0], "U": [1.28, 1.28, 1.28], "K": [1.68], "M": [1.86, 1.84, 1.84]}, "r2SCAN_splitting_of_top_two_valence_bands_by_strain_and_the_cells_low_symmetry_eV": 0.311, "structure_before_relaxing": {"cell_A": [[6.364, 0.0, 0.0], [-3.182, 5.511, 0.0], [0.0, 0.0, 9.897]], "symbols": ["Al", "N", "Al", "N", "Al", "N", "Al", "N", "Al", "N", "Al", "N", "Al", "N", "Ga", "N", "Ga", "N", "Al", "N", "Al", "N", "Al", "N", "Ga", "N", "Al", "N", "Al", "N", "Al", "N"], "positions_A": [[0.0, 1.837, 1.237], [0.0, 1.837, 3.093], [1.591, 0.919, 3.711], [1.591, 0.919, 0.619], [0.0, 1.837, 6.185], [0.0, 1.837, 8.041], [1.591, 0.919, 8.66], [1.591, 0.919, 5.567], [-1.591, 4.593, 1.237], [-1.591, 4.593, 3.093], [0.0, 3.674, 3.711], [0.0, 3.674, 0.619], [-1.591, 4.593, 6.185], [-1.591, 4.593, 8.041], [0.0, 3.674, 8.66], [0.0, 3.674, 5.567], [3.182, 1.837, 1.237], [3.182, 1.837, 3.093], [4.773, 0.919, 3.711], [4.773, 0.919, 0.619], [3.182, 1.837, 6.185], [3.182, 1.837, 8.041], [4.773, 0.919, 8.66], [4.773, 0.919, 5.567], [1.591, 4.593, 1.237], [1.591, 4.593, 3.093], [3.182, 3.674, 3.711], [3.182, 3.674, 0.619], [1.591, 4.593, 6.185], [1.591, 4.593, 8.041], [3.182, 3.674, 8.66], [3.182, 3.674, 5.567]]}, "structure_after_relaxing": {"cell_A": [[6.364, 0.0, 0.0], [-3.182, 5.511, 0.0], [0.0, 0.0, 9.915]], "symbols": ["Al", "N", "Al", "N", "Al", "N", "Al", "N", "Al", "N", "Al", "N", "Al", "N", "Ga", "N", "Ga", "N", "Al", "N", "Al", "N", "Al", "N", "Ga", "N", "Al", "N", "Al", "N", "Al", "N"], "positions_A": [[0.001, 1.831, 1.225], [-0.001, 1.833, 3.133], [1.588, 0.917, 3.703], [1.556, 0.898, 0.632], [0.002, 1.836, 6.159], [0.003, 1.798, 8.053], [1.588, 0.917, 8.637], [1.591, 0.918, 5.602], [-1.595, 4.597, 1.225], [-1.595, 4.594, 3.133], [-0.005, 3.671, 3.698], [-0.034, 3.655, 0.688], [-1.592, 4.595, 6.159], [-1.624, 4.615, 8.053], [-0.003, 3.673, 8.639], [-0.003, 3.672, 5.603], [3.183, 1.838, 1.214], [3.183, 1.838, 3.181], [4.776, 0.922, 3.715], [4.809, 0.94, 0.608], [3.18, 1.836, 6.167], [3.178, 1.835, 8.076], [4.775, 0.92, 8.623], [4.773, 0.922, 5.612], [1.598, 4.597, 1.225], [1.594, 4.595, 3.19], [3.187, 3.675, 3.715], [3.218, 3.695, 0.608], [1.591, 4.593, 6.155], [1.622, 4.611, 8.055], [3.184, 3.675, 8.623], [3.185, 3.672, 5.612]]}}, "superlattice_before_relaxing": {"cell_A": [[6.364, 0.0, 0.0], [-3.182, 5.511, 0.0], [0.0, 0.0, 30.926]], "symbols": ["In", "N", "Ga", "N", "Ga", "N", "Ga", "N", "Ga", "N", "Ga", "N", "Ga", "N", "Ga", "N", "In", "N", "Ga", "N", "Ga", "N", "Ga", "N", "Ga", "N", "In", "N", "Ga", "N", "Ga", "N", "In", "N", "Ga", "N", "Ga", "N", "Ga", "N", "In", "N", "Ga", "N", "Ga", "N", "In", "N", "Al", "N", "Al", "N", "Al", "N", "Al", "N", "Al", "N", "Al", "N", "Al", "N", "Ga", "N", "Ga", "N", "Al", "N", "Al", "N", "Al", "N", "Ga", "N", "Al", "N", "Al", "N", "Al", "N", "Al", "N", "Al", "N", "Al", "N", "Al", "N", "Ga", "N", "Al", "N", "Ga", "N", "Al", "N"], "positions_A": [[0.0, 1.831, 1.398], [0.0, 1.836, 3.53], [1.601, 0.894, 4.103], [1.576, 0.82, 0.508], [0.0, 1.843, 6.684], [0.0, 1.848, 8.648], [1.583, 0.909, 9.303], [1.594, 0.901, 6.061], [-1.578, 4.608, 1.277], [-1.497, 4.659, 3.253], [-0.0, 3.713, 4.037], [0.0, 3.76, 0.583], [-1.575, 4.587, 6.746], [-1.583, 4.582, 8.679], [-0.0, 3.677, 9.344], [0.0, 3.688, 6.012], [3.182, 1.819, 1.348], [3.182, 1.734, 3.46], [4.763, 0.894, 4.103], [4.788, 0.82, 0.508], [3.182, 1.821, 6.741], [3.182, 1.839, 8.692], [4.781, 0.909, 9.303], [4.77, 0.901, 6.061], [1.578, 4.608, 1.277], [1.497, 4.659, 3.253], [3.182, 3.716, 4.077], [3.182, 3.776, 0.601], [1.575, 4.587, 6.746], [1.583, 4.582, 8.679], [3.182, 3.687, 9.339], [3.182, 3.674, 6.189], [0.0, 1.831, 12.101], [0.0, 1.836, 14.233], [1.601, 0.894, 14.806], [1.576, 0.82, 11.211], [-1.578, 4.608, 11.979], [-1.497, 4.659, 13.956], [-0.0, 3.713, 14.74], [0.0, 3.76, 11.286], [3.182, 1.819, 12.05], [3.182, 1.734, 14.162], [4.763, 0.894, 14.806], [4.788, 0.82, 11.211], [1.578, 4.608, 11.979], [1.497, 4.659, 13.956], [3.182, 3.716, 14.78], [3.182, 3.776, 11.304], [0.001, 1.831, 17.279], [-0.001, 1.833, 19.187], [1.588, 0.917, 19.757], [1.556, 0.898, 16.686], [0.002, 1.836, 22.213], [0.003, 1.798, 24.107], [1.588, 0.917, 24.691], [1.591, 0.918, 21.656], [-1.595, 4.597, 17.279], [-1.595, 4.594, 19.187], [-0.005, 3.671, 19.752], [-0.034, 3.655, 16.742], [-1.592, 4.595, 22.213], [-1.624, 4.615, 24.107], [-0.003, 3.673, 24.693], [-0.003, 3.672, 21.657], [3.183, 1.838, 17.268], [3.183, 1.838, 19.235], [4.776, 0.922, 19.769], [4.809, 0.94, 16.662], [3.18, 1.836, 22.221], [3.178, 1.835, 24.13], [4.775, 0.92, 24.676], [4.773, 0.922, 21.666], [1.598, 4.597, 17.279], [1.594, 4.595, 19.244], [3.187, 3.675, 19.769], [3.218, 3.695, 16.662], [1.591, 4.593, 22.209], [1.622, 4.611, 24.109], [3.184, 3.675, 24.676], [3.185, 3.672, 21.666], [0.001, 1.831, 27.193], [-0.001, 1.833, 29.102], [1.588, 0.917, 29.672], [1.556, 0.898, 26.6], [-1.595, 4.597, 27.193], [-1.595, 4.594, 29.102], [-0.005, 3.671, 29.666], [-0.034, 3.655, 26.657], [3.183, 1.838, 27.182], [3.183, 1.838, 29.149], [4.776, 0.922, 29.683], [4.809, 0.94, 26.577], [1.598, 4.597, 27.194], [1.594, 4.595, 29.159], [3.187, 3.675, 29.683], [3.218, 3.695, 26.577]]}, "superlattice_after_relaxing": {"cell_A": [[6.364, 0.0, 0.0], [-3.182, 5.511, 0.0], [0.0, 0.0, 30.926]], "symbols": ["In", "N", "Ga", "N", "Ga", "N", "Ga", "N", "Ga", "N", "Ga", "N", "Ga", "N", "Ga", "N", "In", "N", "Ga", "N", "Ga", "N", "Ga", "N", "Ga", "N", "In", "N", "Ga", "N", "Ga", "N", "In", "N", "Ga", "N", "Ga", "N", "Ga", "N", "In", "N", "Ga", "N", "Ga", "N", "In", "N", "Al", "N", "Al", "N", "Al", "N", "Al", "N", "Al", "N", "Al", "N", "Al", "N", "Ga", "N", "Ga", "N", "Al", "N", "Al", "N", "Al", "N", "Ga", "N", "Al", "N", "Al", "N", "Al", "N", "Al", "N", "Al", "N", "Al", "N", "Al", "N", "Ga", "N", "Al", "N", "Ga", "N", "Al", "N"], "positions_A": [[0.002, 1.839, 1.421], [-0.0, 1.835, 3.559], [1.599, 0.893, 4.115], [1.575, 0.815, 0.555], [-0.002, 1.842, 6.676], [-0.002, 1.846, 8.642], [1.582, 0.906, 9.272], [1.592, 0.9, 6.075], [-1.574, 4.609, 1.32], [-1.494, 4.658, 3.294], [-0.0, 3.709, 4.053], [-0.003, 3.766, 0.613], [-1.577, 4.585, 6.735], [-1.585, 4.58, 8.67], [-0.002, 3.676, 9.312], [-0.001, 3.685, 6.028], [3.179, 1.819, 1.376], [3.181, 1.731, 3.491], [4.763, 0.893, 4.111], [4.788, 0.82, 0.564], [3.181, 1.82, 6.728], [3.181, 1.837, 8.686], [4.779, 0.906, 9.275], [4.77, 0.899, 6.072], [1.574, 4.608, 1.313], [1.493, 4.656, 3.29], [3.181, 3.714, 4.08], [3.185, 3.781, 0.658], [1.575, 4.586, 6.735], [1.582, 4.581, 8.67], [3.18, 3.685, 9.308], [3.181, 3.673, 6.197], [-0.0, 1.832, 12.047], [0.0, 1.839, 14.182], [1.595, 0.891, 14.744], [1.575, 0.816, 11.183], [-1.579, 4.606, 11.933], [-1.496, 4.659, 13.91], [-0.007, 3.711, 14.686], [-0.002, 3.761, 11.257], [3.179, 1.817, 12.002], [3.177, 1.733, 14.123], [4.765, 0.896, 14.736], [4.785, 0.816, 11.188], [1.574, 4.605, 11.937], [1.49, 4.657, 13.92], [3.182, 3.718, 14.708], [3.179, 3.776, 11.281], [0.0, 1.839, 17.274], [0.002, 1.842, 19.178], [1.588, 0.92, 19.786], [1.555, 0.88, 16.711], [0.004, 1.835, 22.241], [0.005, 1.797, 24.111], [1.592, 0.919, 24.701], [1.589, 0.922, 21.662], [-1.576, 4.595, 17.337], [-1.576, 4.597, 19.219], [-0.002, 3.668, 19.799], [-0.04, 3.667, 16.679], [-1.592, 4.598, 22.228], [-1.622, 4.619, 24.102], [-0.001, 3.675, 24.7], [-0.001, 3.669, 21.676], [3.182, 1.816, 17.317], [3.185, 1.829, 19.26], [4.782, 0.926, 19.797], [4.807, 0.921, 16.69], [3.182, 1.838, 22.235], [3.181, 1.836, 24.123], [4.775, 0.922, 24.688], [4.779, 0.925, 21.672], [1.572, 4.593, 17.338], [1.584, 4.596, 19.275], [3.191, 3.675, 19.785], [3.218, 3.698, 16.83], [1.596, 4.595, 22.226], [1.625, 4.615, 24.106], [3.187, 3.676, 24.678], [3.187, 3.674, 21.665], [0.003, 1.837, 27.189], [0.001, 1.845, 29.078], [1.583, 0.905, 29.635], [1.559, 0.902, 26.591], [-1.596, 4.595, 27.182], [-1.595, 4.587, 29.063], [-0.005, 3.685, 29.652], [-0.033, 3.657, 26.636], [3.185, 1.848, 27.19], [3.184, 1.851, 29.142], [4.784, 0.911, 29.646], [4.809, 0.943, 26.569], [1.602, 4.594, 27.182], [1.597, 4.587, 29.117], [3.189, 3.698, 29.688], [3.221, 3.696, 26.554]]}, "run_times": ["r²SCAN+rVV10 relaxation of the 32-atom cell in our DFT code (32 atoms): 26 s on 16 vCPUs (AMD EPYC).", "HSE06 levels of the 32-atom cell in our DFT code (32 atoms): 38 s on 16 vCPUs (AMD EPYC).", "r²SCAN+rVV10 relaxation of a random cell of 256 atoms in our DFT code, 6 runs (256 atoms): 182 to 248 s each on 32 vCPUs (AMD EPYC, Intel Xeon).", "HSE06 levels of a random cell of 256 atoms in our DFT code, 6 runs (256 atoms): 16 to 20 s each on one H200."]}